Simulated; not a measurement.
{"formula": "Mg4Ta2O9", "space_group": "P-3c1", "property": "the gap in a hybrid that is tuned to an exact condition in this crystal", "method": {"name": "an optimally tuned hybrid, starting from the crystal as relaxed in r²SCAN", "program": "Our DFT code; Quantum ESPRESSO 7.5 and the patched development version 8.0dev_s227 for the tuning; Wannier90 4.0.3", "run_in": "an optimally tuned hybrid with spin–orbit coupling", "in_general": "It is a PBE-based variant of Wing et al.'s hybrid (arXiv:2012.03278). Exact exchange has a share 1/ε∞ at long range. At short range it is tuned until removing an electron from a valence Wannier function costs its level's depth. Elements beyond Ni bring spin–orbit coupling. On 16 simple solids' measured cells, ours missed measured gaps by 0.13 eV on average, 0.4 at worst, allowing for omitted zero-point motion. Quantum ESPRESSO gives the energies, Wannier90 the function, pydefect the images' term and our DFT code the bands. Our own scripts find the share and the function's level and spread, and take spin–orbit coupling and off-mesh edges from a simpler hybrid.", "caveats": ["With r²SCAN's permittivity in place of a hybrid's, this version's gaps lay 0.1 eV under the published method's on average in 16 solids, and 0.3 eV under at most."]}, "notes": ["The crystal as relaxed in r²SCAN was calculated, with no atom moved, in a hybrid based on PBE whose share of exact exchange changes smoothly with the distance between electrons, from one value to another, and is half-way at 1.3 Å. That distance, set by a range parameter of 0.2 per bohr, is held fixed. Quantum ESPRESSO and Wannier90 tuned the share, and our DFT code gave the bands.", "The share at short range was tuned on a Wannier function of the topmost isolated valence bands (27 per formula unit), the one whose mean level was highest in a first trial. Its centre is at O, and its spread is 0.91 Å².", "None of the solids behind this hybrid's stated error has an element beyond Ba, so its error here may be larger.", "This is the gap of a rigid lattice. Zero-point motion narrows MgO's by 0.5 eV and LiF's by 1.2 (Miglio et al., arXiv:2011.12765; Engel et al., arXiv:2205.04265)."], "structure": {"cell": {"a": 5.155, "c": 14.029}, "sites": [["Mg", "4d", "1/3", "2/3", 0.0162], ["Mg", "4d", "1/3", "2/3", 0.3094], ["Ta", "4c", 0, 0, 0.1427], ["O", "6f", 0.2885, 0, 0.25], ["O", "12g", 0.0287, 0.3467, 0.9153]], "relaxed_in": "r²SCAN", "starting_structure": "a measured one from the Crystallography Open Database"}, "values": {"band_gap_by_the_optimally_tuned_hybrid_in_eV": 7.09, "excess_of_the_least_direct_gap_over_the_band_gap_by_the_optimally_tuned_hybrid_in_eV": 0, "tuned_share_of_exact_exchange_at_short_range_in_%": 30.3, "spread_of_the_Wannier_function_that_it's_tuned_on_in_Å²": 0.91}, "notes_on_the_results": {"notes": ["At long range the share is 27.9%, the inverse of the electronic permittivity, which by perturbation theory in r²SCAN is 3.59, the mean of the principal values 3.54, 3.61 and 3.61.", "In exact theory, taking an electron out of the highest filled level costs just that level's depth. A solid's bands are too spread out to show whether a hybrid obeys this, so it is asked of the function. In a cell of 90 atoms, with 0.52 eV added for the hole's periodic images, taking the electron out cost 0.14 eV more than the depth at a share of 27%, and 0.03 eV less than the depth at a share of 31%. A straight line through those gives the tuned share, 30.3%. An error of a tenth in the images' term would move that by 1.2 points.", "Band gap in the tuned hybrid, with spin–orbit coupling: 7.09 eV, direct, at Γ. Without the coupling the band gap is 7.15 eV."]}, "run_times": {"this_calculation": ["Our DFT code, r²SCAN DFPT permittivity and Born charges with their ground state (30 atoms, 36 k-points, 36-point k-mesh for the field's response in a reduced basis): 1.7 min on 16 vCPUs (AMD EPYC).", "pydefect, image-charge correction: 3 s on 4 vCPUs (AMD EPYC).", "Our DFT code, PBE-based global hybrid single point with band energies (30 atoms, 36 k-points, bands at 3 k-points): 3.2 min on 16 vCPUs (Intel Xeon).", "Our DFT code, range-separated hybrid single point (30 atoms, 36 k-points): 65 s on 16 vCPUs (AMD EPYC).", "Our DFT code, r²SCAN+SOC single point with band energies (30 atoms, 36 k-points, with a search for the band edges over many further k-points): 4.5 min on 16 vCPUs (AMD EPYC).", "Our DFT code, PBE-based global hybrid+SOC single point (30 atoms, 36 k-points): 3.6 min on 32 vCPUs (Intel Xeon)."]}}